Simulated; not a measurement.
{"formula": "Ca2Pd9Bi", "space_group": "P4/mmm", "property": "optical response and colour of a metal", "method": {"name": "r²SCAN", "program": "dft", "known_error": "In our tests on 21 metals, its reflectance near 633 nm missed the measured one by 4 percentage points in the median, but by 19 to 28 in copper, TiN and AuAl₂, and in an earlier test by 38 in VN."}, "notes": ["The spectrum is that of independent particles, without local fields or spin–orbit coupling. The free electrons' damping isn't calculated, but taken as 0.1 eV. The transitions between bands are smeared by 0.1 eV, and their lifetimes, which would smooth peaks and dips, are left out.", "A reflectance is a flat surface's at normal incidence, and the colour is that of its mirror reflection in daylight. They and ε are means over polarisations. The film is free-standing and has that mean ε, and the sunlight is AM1.5G. The sphere is far smaller than the wavelength, and a value for a range is a mean over photon energy.", "The lowest plasmon is taken as the first energy at which ε₁ rises through zero with an ε₂ under 2, or under 5 if that zero is sharp."], "structure": {"cell": {"a": 4.095, "c": 12.261}, "sites": [["Ca", "2g", 0, 0, 0.335], ["Pd", "1c", 0.5, 0.5, 0], ["Pd", "2e", 0, 0.5, 0.5], ["Pd", "2h", 0.5, 0.5, 0.3302], ["Pd", "4i", 0, 0.5, 0.163], ["Bi", "1a", 0, 0, 0]], "relaxed_in": "r²SCAN", "starting_structure": "a calculated one from the Alexandria database"}, "values": {"unscreened_plasma_energy_of_free_electrons_eV": 3.35, "least_unscreened_plasma_energy_over_polarisations_eV": 3.08, "polarisation_of_plasmon_and_onset": "across c", "lowest_plasmon_eV": null, "interband_onset_eV": null, "reflectance_percent": {"450 nm": 55, "550 nm": 55, "633 nm": 54, "650 nm": 55}, "permittivity_at_633_nm": {"ε1": -0.51, "ε2": 21}, "interband_ε2": {"0.5 eV": 51, "0.75 eV": 36, "1 eV": 38, "1.25 eV": 31, "1.5 eV": 26, "2 eV": 21, "3 eV": 11, "5 eV": 6.5}, "plasmonic_quality_−ε1/ε2_at_633_nm": 0.02, "colour_CIELAB": {"L*": 79, "a*": -1, "b*": 0, "C*": 1}, "sunlight_absorbed_by_an_opaque_piece_percent": 42, "daylight_through_a_10_nm_film_percent": 22, "width_of_hyperbolic_range_eV": 0.0, "absorption_of_a_small_sphere_in_water_um2_per_um3": {"400 to 700 nm": 17, "700 to 1350 nm": 4.9}, "mean_interband_ε2_from_800_to_2500_nm": 35}, "ground_state": {"method": "r²SCAN", "program": "dft", "energy_above_hull_meV_per_atom": 36, "magnetic_order": "none"}, "notes_on_the_results": {"notes": ["The free electrons' plasma energy is 3.35 eV (3.5 across c and 3.1 along c). The plasmon is given for light polarised across c, where the crystal conducts best. That polarisation's ε₁ first rises through zero at 0.78 eV, but with an ε₂ of 32 that is too damped to count as a plasmon. That polarisation has no plasmon up to 24 eV.", "For light polarised across c, the ε₂ of the transitions between bands is already over 1 at 0.3 eV, the lowest energy that is looked at, so no onset is given.", "At 633 nm, depending on the polarisation, it reflects 57% across c and 49% along c, a contrast of 8 points.", "The absorption of a small sphere of it in water has no strong, clear peak between 0.5 and 5 eV, but rises to 73 μm² per μm³ by 5 eV. The sphere's plasmon needs ε₁ near −3.5 and a small ε₂.", "From 1.06 eV to 1.90 eV, ε₁ is negative for one polarisation and positive for another, and that is the widest of several such stretches. But to count as hyperbolic it has to be larger in size than ε₂ in both, and no such range is 0.05 eV wide. Within that stretch it comes nearest at 1.52 eV, where ε is 5.3 + 27i across c and −10 + 24i along c."]}, "run_times": {"this_property": ["r²SCAN single point with independent-particle optics (12 atoms, 288 k-points, 216 bands, k·p interpolation between the k-points): 3.8 min on 4 vCPUs (Intel Xeon)."]}}